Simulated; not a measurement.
{"material": "amorphous Zr₀.₇La₀.₃O₁.₁₃N₀.₄₈ on 4H-SiC", "family": "amorphous insulators on GaN and silicon carbide", "design": {"channel": "4H-SiC", "host": "Zr", "guest": "La", "share": 0.3, "nitrogen": 0.3}, "what": "one periodic stack of amorphous Zr₀.₇La₀.₃O₁.₁₃N₀.₄₈ and 4H-SiC(0001), with two interfaces", "formula": "La11Zr26C120H24N21O49Si120", "method": "Quenched from the melt with the learned potential PET-MAD, and partly relaxed in r²SCAN with the channel's inner planes held. The barriers use this stack's line-up, HSE06 edges for the channel, and dielectric-dependent PBE0 edges for the vibrating glass. The channel is two mirrored halves, whose backs are capped with hydrogen and face each other across a gap.", "check_against_measurements": {"summary": "Barriers for holes were compared with 18 photoemission values from three groups, mostly of simple oxides on GaN. A change of insulator within one group's values was 0.63 eV off, against 1.03 eV for predicting no change, but among the metal oxides alone it was hardly better than predicting no change. Barriers for electrons failed the same check (1.6 eV off, no better than no change), and oxynitrides, the interface's own dipole and the other properties are unchecked.", "properties": {"barrier for holes": {"bar": "missed, with an error in a change of 0.63 eV, where 0.5 was allowed and predicting no change gives 1.03", "least_change_taken_as_resolved": "0.65 eV"}}, "failed": {"barrier for electrons": "an error in a change of 1.63 eV, against a bar of 0.50 and 1.60 for predicting no change"}}, "known_limit": "Against 12 measured cases on GaN and SiC, ten of this method's conduction edges were within about 0.8 eV, as often high as low. MgO's was about 3 eV too low, and that of an oxide of Al and Ti 1.5 eV too high. So a change in the barrier for electrons between insulators was no better than predicting none.", "caveats": ["By our own rule, a cell is partly crystallised if its cations' strongest Bragg peak is over half a perfect crystal's. Glassy ones have 0.15 to 0.4 of it, and some lie between.", "The hybrid's gaps of these glasses can miss those of real films by about 2 eV either way. Silica's is 9.9 eV against a measured 8.9 (Afanas'ev and Stesmans, 2000), and MgO's barriers on GaN are 2.3 eV for holes and 0.1 for electrons, against a measured 1.2 and 2.8 (Supardan and colleagues, 2019)."], "quench_ps": 13.8, "partly_crystallised": false, "strongest_bragg_peak_of_the_cations": 0.254, "barriers_ev": {"electrons": -0.273, "holes": 1.014}, "r2scan_gap_at_one_k_point_ev": 1.619, "largest_force_left_ev_angstrom": 0.112, "structure_from_learned_potential": {"lattice_angstrom": [[9.228, 5.328, 0.0], [-9.228, 5.328, 0.0], [0.0, 0.0, 45.038]], "sites_fractional": [["Si", 0.9988, 0.5032, 0.6109], ["Si", 0.1622, 0.8276, 0.6089], ["Si", 0.9995, 0.9983, 0.6099], ["Si", 0.1621, 0.3323, 0.6078], ["Si", 0.3301, 0.6626, 0.6079], ["Si", 0.3318, 0.1765, 0.6071], ["Si", 0.4997, 0.5077, 0.611], ["Si", 0.6624, 0.8421, 0.6088], ["Si", 0.489, 0.0002, 0.6086], ["Si", 0.665, 0.3352, 0.6007], ["Si", 0.8261, 0.6666, 0.6115], ["Si", 0.8359, 0.1682, 0.6095], ["C", 0.1635, 0.6639, 0.5945], ["C", 0.3259, 0.0021, 0.5947], ["C", 0.1621, 0.1669, 0.5938], ["C", 0.3312, 0.4977, 0.5943], ["C", 0.4934, 0.8352, 0.5946], ["C", 0.5015, 0.3404, 0.5941], ["C", 0.6645, 0.6725, 0.5956], ["C", 0.834, 0.0028, 0.5949], ["C", 0.6647, 0.1654, 0.5958], ["C", 0.8331, 0.5027, 0.5955], ["C", 0.996, 0.8296, 0.5959], ["C", 0.9968, 0.3367, 0.5953], ["Si", 0.166, 0.6658, 0.5527], ["Si", 0.3311, 0.9995, 0.5527], ["Si", 0.1652, 0.1661, 0.5524], ["Si", 0.3333, 0.4997, 0.5527], ["Si", 0.4985, 0.8332, 0.5527], ["Si", 0.5, 0.3352, 0.5517], ["Si", 0.6665, 0.6683, 0.5535], ["Si", 0.8341, 0.0004, 0.553], ["Si", 0.6666, 0.1656, 0.5522], ["Si", 0.8344, 0.5016, 0.5524], ["Si", 0.9989, 0.8327, 0.5534], ["Si", 0.9998, 0.3342, 0.553], ["C", 0.1667, 0.5, 0.5387], ["C", 0.3333, 0.8333, 0.5387], ["C", 0.1667, 1.0, 0.5387], ["C", 0.3333, 0.3333, 0.5387], ["C", 0.5, 0.6667, 0.5387], ["C", 0.5, 0.1667, 0.5387], ["C", 0.6667, 0.5, 0.5387], ["C", 0.8333, 0.8333, 0.5387], ["C", 0.6667, 1.0, 0.5387], ["C", 0.8333, 0.3333, 0.5387], ["C", 0.0, 0.6667, 0.5387], ["C", 0.0, 0.1667, 0.5387], ["Si", 0.1667, 0.5, 0.4967], ["Si", 0.3333, 0.8333, 0.4967], ["Si", 0.1667, 1.0, 0.4967], ["Si", 0.3333, 0.3333, 0.4967], ["Si", 0.5, 0.6667, 0.4967], ["Si", 0.5, 0.1667, 0.4967], ["Si", 0.6667, 0.5, 0.4967], ["Si", 0.8333, 0.8333, 0.4967], ["Si", 0.6667, 1.0, 0.4967], ["Si", 0.8333, 0.3333, 0.4967], ["Si", 0.0, 0.6667, 0.4967], ["Si", 0.0, 0.1667, 0.4967], ["C", 0.1667, 0.6667, 0.4827], ["C", 0.3333, 0.0, 0.4827], ["C", 0.1667, 0.1667, 0.4827], ["C", 0.3333, 0.5, 0.4827], ["C", 0.5, 0.8333, 0.4827], ["C", 0.5, 0.3333, 0.4827], ["C", 0.6667, 0.6667, 0.4827], ["C", 0.8333, 0.0, 0.4827], ["C", 0.6667, 0.1667, 0.4827], ["C", 0.8333, 0.5, 0.4827], ["C", 0.0, 0.8333, 0.4827], ["C", 0.0, 0.3333, 0.4827], ["Si", 0.1667, 0.6667, 0.4407], ["Si", 0.3333, 0.0, 0.4407], ["Si", 0.1667, 0.1667, 0.4407], ["Si", 0.3333, 0.5, 0.4407], ["Si", 0.5, 0.8333, 0.4407], ["Si", 0.5, 0.3333, 0.4407], ["Si", 0.6667, 0.6667, 0.4407], ["Si", 0.8333, 0.0, 0.4407], ["Si", 0.6667, 0.1667, 0.4407], ["Si", 0.8333, 0.5, 0.4407], ["Si", 0.0, 0.8333, 0.4407], ["Si", 0.0, 0.3333, 0.4407], ["C", 1.0, 0.5, 0.4269], ["C", 0.1667, 0.8333, 0.4269], ["C", 0.0, 0.0, 0.4269], ["C", 0.1667, 0.3333, 0.4269], ["C", 0.3333, 0.6667, 0.4269], ["C", 0.3333, 0.1667, 0.4269], ["C", 0.5, 0.5, 0.4269], ["C", 0.6667, 0.8333, 0.4269], ["C", 0.5, 1.0, 0.4269], ["C", 0.6667, 0.3333, 0.4269], ["C", 0.8333, 0.6667, 0.4269], ["C", 0.8333, 0.1667, 0.4269], ["Si", 1.0, 0.5, 0.3848], ["Si", 0.1667, 0.8333, 0.3848], ["Si", 0.0, 0.0, 0.3848], ["Si", 0.1667, 0.3333, 0.3848], ["Si", 0.3333, 0.6667, 0.3848], ["Si", 0.3333, 0.1667, 0.3848], ["Si", 0.5, 0.5, 0.3848], ["Si", 0.6667, 0.8333, 0.3848], ["Si", 0.5, 1.0, 0.3848], ["Si", 0.6667, 0.3333, 0.3848], ["Si", 0.8333, 0.6667, 0.3848], ["Si", 0.8333, 0.1667, 0.3848], ["C", 0.1667, 0.6667, 0.3708], ["C", 0.3333, 0.0, 0.3708], ["C", 0.1667, 0.1667, 0.3708], ["C", 0.3333, 0.5, 0.3708], ["C", 0.5, 0.8333, 0.3708], ["C", 0.5, 0.3333, 0.3708], ["C", 0.6667, 0.6667, 0.3708], ["C", 0.8333, 0.0, 0.3708], ["C", 0.6667, 0.1667, 0.3708], ["C", 0.8333, 0.5, 0.3708], ["C", 0.0, 0.8333, 0.3708], ["C", 0.0, 0.3333, 0.3708], ["H", 0.1667, 0.6667, 0.3471], ["H", 0.3333, 0.0, 0.3471], ["H", 0.1667, 0.1667, 0.3471], ["H", 0.3333, 0.5, 0.3471], ["H", 0.5, 0.8333, 0.3471], ["H", 0.5, 0.3333, 0.3471], ["H", 0.6667, 0.6667, 0.3471], ["H", 0.8333, 0.0, 0.3471], ["H", 0.6667, 0.1667, 0.3471], ["H", 0.8333, 0.5, 0.3471], ["H", 0.0, 0.8333, 0.3471], ["H", 0.0, 0.3333, 0.3471], ["Si", 0.0019, 0.5022, 0.998], ["Si", 0.1679, 0.8357, 0.9986], ["Si", 0.0048, 0.002, 0.9993], ["Si", 0.1691, 0.3356, 0.0002], ["Si", 0.3445, 0.6659, 0.0003], ["Si", 0.3357, 0.1664, 0.9975], ["Si", 0.4956, 0.4931, 0.0028], ["Si", 0.671, 0.8417, 0.0028], ["Si", 0.5016, 0.9984, 0.9985], ["Si", 0.6701, 0.335, 0.9991], ["Si", 0.8285, 0.6703, 0.997], ["Si", 0.8387, 0.1687, 0.9992], ["C", 0.1715, 0.6682, 0.0115], ["C", 0.3343, 0.0002, 0.0129], ["C", 0.17, 0.1681, 0.0128], ["C", 0.3317, 0.4978, 0.0157], ["C", 0.5026, 0.8361, 0.015], ["C", 0.5021, 0.3288, 0.0142], ["C", 0.6647, 0.6684, 0.014], ["C", 0.8409, 0.0052, 0.0143], ["C", 0.6703, 0.1672, 0.0126], ["C", 0.8357, 0.5047, 0.012], ["C", 0.9996, 0.8331, 0.0125], ["C", 0.0017, 0.3363, 0.0132], ["Si", 0.1674, 0.667, 0.055], ["Si", 0.3335, 0.0003, 0.0552], ["Si", 0.1676, 0.1667, 0.0554], ["Si", 0.3326, 0.4996, 0.0567], ["Si", 0.4999, 0.8338, 0.0564], ["Si", 0.5002, 0.3315, 0.0559], ["Si", 0.6668, 0.667, 0.056], ["Si", 0.8352, 0.0014, 0.0562], ["Si", 0.6673, 0.1668, 0.0552], ["Si", 0.8337, 0.5011, 0.055], ["Si", 0.9997, 0.8331, 0.0552], ["Si", 0.0, 0.3341, 0.0555], ["C", 0.1667, 0.5, 0.0698], ["C", 0.3333, 0.8333, 0.0698], ["C", 0.1667, 1.0, 0.0698], ["C", 0.3333, 0.3333, 0.0698], ["C", 0.5, 0.6667, 0.0698], ["C", 0.5, 0.1667, 0.0698], ["C", 0.6667, 0.5, 0.0698], ["C", 0.8333, 0.8333, 0.0698], ["C", 0.6667, 1.0, 0.0698], ["C", 0.8333, 0.3333, 0.0698], ["C", 0.0, 0.6667, 0.0698], ["C", 0.0, 0.1667, 0.0698], ["Si", 0.1667, 0.5, 0.1118], ["Si", 0.3333, 0.8333, 0.1118], ["Si", 0.1667, 1.0, 0.1118], ["Si", 0.3333, 0.3333, 0.1118], ["Si", 0.5, 0.6667, 0.1118], ["Si", 0.5, 0.1667, 0.1118], ["Si", 0.6667, 0.5, 0.1118], ["Si", 0.8333, 0.8333, 0.1118], ["Si", 0.6667, 1.0, 0.1118], ["Si", 0.8333, 0.3333, 0.1118], ["Si", 0.0, 0.6667, 0.1118], ["Si", 0.0, 0.1667, 0.1118], ["C", 0.1667, 0.6667, 0.1258], ["C", 0.3333, 0.0, 0.1258], ["C", 0.1667, 0.1667, 0.1258], ["C", 0.3333, 0.5, 0.1258], ["C", 0.5, 0.8333, 0.1258], ["C", 0.5, 0.3333, 0.1258], ["C", 0.6667, 0.6667, 0.1258], ["C", 0.8333, 0.0, 0.1258], ["C", 0.6667, 0.1667, 0.1258], ["C", 0.8333, 0.5, 0.1258], ["C", 0.0, 0.8333, 0.1258], ["C", 0.0, 0.3333, 0.1258], ["Si", 0.1667, 0.6667, 0.1677], ["Si", 0.3333, 0.0, 0.1677], ["Si", 0.1667, 0.1667, 0.1677], ["Si", 0.3333, 0.5, 0.1677], ["Si", 0.5, 0.8333, 0.1677], ["Si", 0.5, 0.3333, 0.1677], ["Si", 0.6667, 0.6667, 0.1677], ["Si", 0.8333, 0.0, 0.1677], ["Si", 0.6667, 0.1667, 0.1677], ["Si", 0.8333, 0.5, 0.1677], ["Si", 0.0, 0.8333, 0.1677], ["Si", 0.0, 0.3333, 0.1677], ["C", 1.0, 0.5, 0.1816], ["C", 0.1667, 0.8333, 0.1816], ["C", 0.0, 0.0, 0.1816], ["C", 0.1667, 0.3333, 0.1816], ["C", 0.3333, 0.6667, 0.1816], ["C", 0.3333, 0.1667, 0.1816], ["C", 0.5, 0.5, 0.1816], ["C", 0.6667, 0.8333, 0.1816], ["C", 0.5, 1.0, 0.1816], ["C", 0.6667, 0.3333, 0.1816], ["C", 0.8333, 0.6667, 0.1816], ["C", 0.8333, 0.1667, 0.1816], ["Si", 1.0, 0.5, 0.2236], ["Si", 0.1667, 0.8333, 0.2236], ["Si", 0.0, 0.0, 0.2236], ["Si", 0.1667, 0.3333, 0.2236], ["Si", 0.3333, 0.6667, 0.2236], ["Si", 0.3333, 0.1667, 0.2236], ["Si", 0.5, 0.5, 0.2236], ["Si", 0.6667, 0.8333, 0.2236], ["Si", 0.5, 1.0, 0.2236], ["Si", 0.6667, 0.3333, 0.2236], ["Si", 0.8333, 0.6667, 0.2236], ["Si", 0.8333, 0.1667, 0.2236], ["C", 0.1667, 0.6667, 0.2376], ["C", 0.3333, 0.0, 0.2376], ["C", 0.1667, 0.1667, 0.2376], ["C", 0.3333, 0.5, 0.2376], ["C", 0.5, 0.8333, 0.2376], ["C", 0.5, 0.3333, 0.2376], ["C", 0.6667, 0.6667, 0.2376], ["C", 0.8333, 0.0, 0.2376], ["C", 0.6667, 0.1667, 0.2376], ["C", 0.8333, 0.5, 0.2376], ["C", 0.0, 0.8333, 0.2376], ["C", 0.0, 0.3333, 0.2376], ["H", 0.1667, 0.6667, 0.2614], ["H", 0.3333, 0.0, 0.2614], ["H", 0.1667, 0.1667, 0.2614], ["H", 0.3333, 0.5, 0.2614], ["H", 0.5, 0.8333, 0.2614], ["H", 0.5, 0.3333, 0.2614], ["H", 0.6667, 0.6667, 0.2614], ["H", 0.8333, 0.0, 0.2614], ["H", 0.6667, 0.1667, 0.2614], ["H", 0.8333, 0.5, 0.2614], ["H", 0.0, 0.8333, 0.2614], ["H", 0.0, 0.3333, 0.2614], ["N", 0.8363, 0.3925, 0.7665], ["Zr", 0.211, 0.6735, 0.6767], ["La", 0.0091, 0.3207, 0.7973], ["Zr", 0.3181, 0.4243, 0.6747], ["O", 0.0323, 0.302, 0.8492], ["La", 0.529, 0.7496, 0.8033], ["N", 0.4755, 0.4737, 0.9661], ["O", 0.2663, 0.1747, 0.9026], ["O", 0.0997, 0.5921, 0.816], ["N", 0.0123, 0.7557, 0.7845], ["O", 0.4611, 0.542, 0.7132], ["O", 0.6959, 0.5759, 0.7915], ["N", 0.3789, 0.8032, 0.7051], ["O", 0.8433, 0.1697, 0.6462], ["Zr", 0.8058, 0.265, 0.8735], ["O", 0.6297, 0.2489, 0.8962], ["O", 0.4264, 0.9116, 0.8232], ["N", 0.7854, 0.6382, 0.7189], ["Zr", 0.9902, 0.1365, 0.6732], ["Zr", 0.7847, 0.9531, 0.8683], ["O", 0.5144, 0.3462, 0.7517], ["N", 0.8038, 0.6747, 0.9589], ["N", 0.5292, 0.5108, 0.9086], ["O", 0.1865, 0.2129, 0.7898], ["La", 0.8095, 0.5158, 0.9244], ["O", 0.4155, 0.5238, 0.775], ["Zr", 0.8592, 0.5439, 0.6813], ["Zr", 0.614, 0.57, 0.7506], ["O", 0.352, 0.9968, 0.9099], ["O", 0.1705, 0.9154, 0.8362], ["O", 0.0079, 0.0033, 0.9615], ["N", 0.188, 0.3838, 0.9047], ["La", 0.2632, 0.1822, 0.7418], ["O", 0.8569, 0.167, 0.962], ["O", 0.9981, 0.4942, 0.9609], ["O", 0.0387, 0.642, 0.7081], ["Zr", 0.9918, 0.4104, 0.7273], ["Zr", 0.0031, 0.8239, 0.8656], ["O", 0.2768, 0.0057, 0.778], ["N", 0.9824, 0.969, 0.8976], ["O", 0.3442, 0.2119, 0.6421], ["Zr", 0.7875, 0.0112, 0.748], ["O", 0.6961, 0.0653, 0.8511], ["La", 0.1456, 0.5481, 0.8656], ["La", 0.2615, 0.0282, 0.6724], ["O", 0.1677, 0.3382, 0.9633], ["N", 0.6183, 0.0673, 0.7454], ["Zr", 0.862, 0.5478, 0.8052], ["Zr", 0.0732, 0.9823, 0.8], ["Zr", 0.0113, 0.3409, 0.9322], ["Zr", 0.3338, 0.6127, 0.7377], ["Zr", 0.2323, 0.8025, 0.8008], ["O", 0.1716, 0.8123, 0.6453], ["Zr", 0.9863, 0.7798, 0.7402], ["Zr", 0.6575, 0.2807, 0.7367], ["La", 0.3923, 0.1164, 0.8634], ["O", 0.6829, 0.8639, 0.9663], ["Zr", 0.5137, 0.6418, 0.8783], ["N", 0.7881, 0.3382, 0.7001], ["La", 0.6358, 0.0583, 0.6806], ["N", 0.331, 0.1624, 0.9583], ["O", 0.6598, 0.7675, 0.8459], ["O", 0.4533, 0.1321, 0.7108], ["O", 0.9779, 0.9622, 0.7574], ["N", 0.3512, 0.7743, 0.7682], ["O", 0.8071, 0.9917, 0.6996], ["N", 0.0097, 0.0029, 0.648], ["N", 0.4912, 0.514, 0.6484], ["O", 0.178, 0.9306, 0.7221], ["O", 0.6449, 0.7855, 0.7543], ["La", 0.625, 0.1355, 0.8047], ["O", 0.5029, 0.2723, 0.8208], ["O", 0.1455, 0.4867, 0.7594], ["O", 0.3677, 0.7025, 0.8854], ["N", 0.9512, 0.4389, 0.8991], ["O", 0.0881, 0.7799, 0.9011], ["O", 0.4009, 0.53, 0.8374], ["O", 0.9522, 0.9669, 0.8369], ["O", 0.8767, 0.634, 0.8483], ["O", 0.1629, 0.8422, 0.9618], ["O", 0.2577, 0.2246, 0.8459], ["Zr", 0.6096, 0.6605, 0.9459], ["O", 0.3774, 0.6648, 0.9647], ["Zr", 0.3823, 0.3615, 0.8128], ["Zr", 0.3858, 0.9388, 0.7381], ["N", 0.6729, 0.8277, 0.9056], ["O", 0.9972, 0.5172, 0.6476], ["O", 0.8138, 0.3489, 0.8299], ["N", 0.1871, 0.4949, 0.7], ["Zr", 0.3387, 0.3537, 0.9334], ["La", 0.3163, 0.7797, 0.9312], ["La", 0.6708, 0.7215, 0.6787], ["O", 0.321, 0.6452, 0.6441], ["O", 0.1479, 0.3235, 0.6444], ["O", 0.6716, 0.3319, 0.962], ["N", 0.8839, 0.1504, 0.9011], ["Zr", 0.5087, 0.1533, 0.9382], ["O", 0.4769, 0.0163, 0.6443], ["O", 0.1976, 0.2132, 0.6942], ["O", 0.8083, 0.0761, 0.7907], ["Zr", 0.8385, 0.9897, 0.9338], ["Zr", 0.1081, 0.2026, 0.8788], ["Zr", 0.1512, 0.9797, 0.9292], ["N", 0.4996, 0.9929, 0.9606], ["N", 0.8122, 0.6462, 0.649], ["O", 0.6537, 0.868, 0.6441], ["O", 0.9618, 0.215, 0.7358]]}, "structure_after_r2scan": {"lattice_angstrom": [[9.228, 5.328, 0.0], [-9.228, 5.328, 0.0], [0.0, 0.0, 45.038]], "sites_fractional": [["Si", 0.0001, 0.5006, 0.6106], ["Si", 0.1628, 0.825, 0.6091], ["Si", 0.0008, 0.996, 0.6097], ["Si", 0.1632, 0.3309, 0.6079], ["Si", 0.3319, 0.6627, 0.6074], ["Si", 0.333, 0.1761, 0.6078], ["Si", 0.5005, 0.5063, 0.6108], ["Si", 0.6634, 0.84, 0.609], ["Si", 0.4905, 0.9995, 0.6087], ["Si", 0.666, 0.3341, 0.6011], ["Si", 0.827, 0.6634, 0.6119], ["Si", 0.8369, 0.166, 0.6094], ["C", 0.1646, 0.6628, 0.5943], ["C", 0.3266, 0.0013, 0.5952], ["C", 0.1637, 0.1661, 0.5939], ["C", 0.3316, 0.4966, 0.5943], ["C", 0.4955, 0.835, 0.5945], ["C", 0.502, 0.3387, 0.5942], ["C", 0.6658, 0.6711, 0.5958], ["C", 0.8347, 0.0008, 0.5948], ["C", 0.6658, 0.1647, 0.5958], ["C", 0.8341, 0.5008, 0.5953], ["C", 0.9968, 0.8274, 0.5959], ["C", 0.9979, 0.3345, 0.5953], ["Si", 0.166, 0.6655, 0.5527], ["Si", 0.3309, 0.9994, 0.553], ["Si", 0.1655, 0.1659, 0.5526], ["Si", 0.3333, 0.4994, 0.5527], ["Si", 0.4988, 0.8332, 0.5527], ["Si", 0.5, 0.3349, 0.5519], ["Si", 0.6667, 0.668, 0.5536], ["Si", 0.8343, 0.0001, 0.553], ["Si", 0.6668, 0.1656, 0.5522], ["Si", 0.8344, 0.5011, 0.5523], ["Si", 0.9989, 0.8322, 0.5535], ["Si", 0.0001, 0.3338, 0.553], ["C", 0.1667, 0.5, 0.5387], ["C", 0.3333, 0.8333, 0.5387], ["C", 0.1667, 1.0, 0.5387], ["C", 0.3333, 0.3333, 0.5387], ["C", 0.5, 0.6667, 0.5387], ["C", 0.5, 0.1667, 0.5387], ["C", 0.6667, 0.5, 0.5387], ["C", 0.8333, 0.8333, 0.5387], ["C", 0.6667, 1.0, 0.5387], ["C", 0.8333, 0.3333, 0.5387], ["C", 0.0, 0.6667, 0.5387], ["C", 0.0, 0.1667, 0.5387], ["Si", 0.1667, 0.5, 0.4967], ["Si", 0.3333, 0.8333, 0.4967], ["Si", 0.1667, 1.0, 0.4967], ["Si", 0.3333, 0.3333, 0.4967], ["Si", 0.5, 0.6667, 0.4967], ["Si", 0.5, 0.1667, 0.4967], ["Si", 0.6667, 0.5, 0.4967], ["Si", 0.8333, 0.8333, 0.4967], ["Si", 0.6667, 1.0, 0.4967], ["Si", 0.8333, 0.3333, 0.4967], ["Si", 0.0, 0.6667, 0.4967], ["Si", 0.0, 0.1667, 0.4967], ["C", 0.1667, 0.6667, 0.4827], ["C", 0.3333, 0.0, 0.4827], ["C", 0.1667, 0.1667, 0.4827], ["C", 0.3333, 0.5, 0.4827], ["C", 0.5, 0.8333, 0.4827], ["C", 0.5, 0.3333, 0.4827], ["C", 0.6667, 0.6667, 0.4827], ["C", 0.8333, 0.0, 0.4827], ["C", 0.6667, 0.1667, 0.4827], ["C", 0.8333, 0.5, 0.4827], ["C", 0.0, 0.8333, 0.4827], ["C", 0.0, 0.3333, 0.4827], ["Si", 0.1667, 0.6667, 0.4407], ["Si", 0.3333, 0.0, 0.4407], ["Si", 0.1667, 0.1667, 0.4407], ["Si", 0.3333, 0.5, 0.4407], ["Si", 0.5, 0.8333, 0.4407], ["Si", 0.5, 0.3333, 0.4407], ["Si", 0.6667, 0.6667, 0.4407], ["Si", 0.8333, 0.0, 0.4407], ["Si", 0.6667, 0.1667, 0.4407], ["Si", 0.8333, 0.5, 0.4407], ["Si", 0.0, 0.8333, 0.4407], ["Si", 0.0, 0.3333, 0.4407], ["C", 1.0, 0.5, 0.4269], ["C", 0.1667, 0.8333, 0.4269], ["C", 0.0, 0.0, 0.4269], ["C", 0.1667, 0.3333, 0.4269], ["C", 0.3333, 0.6667, 0.4269], ["C", 0.3333, 0.1667, 0.4269], ["C", 0.5, 0.5, 0.4269], ["C", 0.6667, 0.8333, 0.4269], ["C", 0.5, 1.0, 0.4269], ["C", 0.6667, 0.3333, 0.4269], ["C", 0.8333, 0.6667, 0.4269], ["C", 0.8333, 0.1667, 0.4269], ["Si", 1.0, 0.5, 0.3848], ["Si", 0.1667, 0.8333, 0.3848], ["Si", 0.0, 0.0, 0.3848], ["Si", 0.1667, 0.3333, 0.3848], ["Si", 0.3333, 0.6667, 0.3848], ["Si", 0.3333, 0.1667, 0.3848], ["Si", 0.5, 0.5, 0.3848], ["Si", 0.6667, 0.8333, 0.3848], ["Si", 0.5, 1.0, 0.3848], ["Si", 0.6667, 0.3333, 0.3848], ["Si", 0.8333, 0.6667, 0.3848], ["Si", 0.8333, 0.1667, 0.3848], ["C", 0.1667, 0.6667, 0.3708], ["C", 0.3333, 0.0, 0.3708], ["C", 0.1667, 0.1667, 0.3708], ["C", 0.3333, 0.5, 0.3708], ["C", 0.5, 0.8333, 0.3708], ["C", 0.5, 0.3333, 0.3708], ["C", 0.6667, 0.6667, 0.3708], ["C", 0.8333, 0.0, 0.3708], ["C", 0.6667, 0.1667, 0.3708], ["C", 0.8333, 0.5, 0.3708], ["C", 0.0, 0.8333, 0.3708], ["C", 0.0, 0.3333, 0.3708], ["H", 0.1667, 0.6667, 0.3471], ["H", 0.3333, 0.0, 0.3471], ["H", 0.1667, 0.1667, 0.3471], ["H", 0.3333, 0.5, 0.3471], ["H", 0.5, 0.8333, 0.3471], ["H", 0.5, 0.3333, 0.3471], ["H", 0.6667, 0.6667, 0.3471], ["H", 0.8333, 0.0, 0.3471], ["H", 0.6667, 0.1667, 0.3471], ["H", 0.8333, 0.5, 0.3471], ["H", 0.0, 0.8333, 0.3471], ["H", 0.0, 0.3333, 0.3471], ["Si", 0.0015, 0.4998, 0.9983], ["Si", 0.168, 0.8339, 0.9991], ["Si", 0.0045, 0.0003, 0.9995], ["Si", 0.1687, 0.3339, 0.0006], ["Si", 0.3415, 0.6642, 0.0008], ["Si", 0.3356, 0.165, 0.998], ["Si", 0.4949, 0.4925, 0.003], ["Si", 0.6697, 0.8391, 0.0027], ["Si", 0.5014, 0.9969, 0.999], ["Si", 0.6698, 0.3336, 0.9994], ["Si", 0.8298, 0.6685, 0.9973], ["Si", 0.8381, 0.1665, 0.9993], ["C", 0.1699, 0.6664, 0.012], ["C", 0.3344, 0.9989, 0.0133], ["C", 0.1695, 0.1666, 0.0131], ["C", 0.3312, 0.4967, 0.016], ["C", 0.5021, 0.8342, 0.0151], ["C", 0.5022, 0.3284, 0.0144], ["C", 0.6652, 0.667, 0.014], ["C", 0.8398, 0.0028, 0.0142], ["C", 0.6702, 0.1661, 0.0128], ["C", 0.8356, 0.5027, 0.0122], ["C", 1.0, 0.8321, 0.0127], ["C", 0.0012, 0.3342, 0.0134], ["Si", 0.1671, 0.6666, 0.0551], ["Si", 0.3335, 0.0001, 0.0553], ["Si", 0.1674, 0.1664, 0.0555], ["Si", 0.3323, 0.4993, 0.0568], ["Si", 0.4999, 0.8336, 0.0563], ["Si", 0.5, 0.3314, 0.0559], ["Si", 0.6665, 0.6667, 0.0559], ["Si", 0.835, 0.001, 0.0561], ["Si", 0.6673, 0.1665, 0.0553], ["Si", 0.8337, 0.5008, 0.055], ["Si", 0.9997, 0.8329, 0.0552], ["Si", 0.9999, 0.3336, 0.0556], ["C", 0.1667, 0.5, 0.0698], ["C", 0.3333, 0.8333, 0.0698], ["C", 0.1667, 1.0, 0.0698], ["C", 0.3333, 0.3333, 0.0698], ["C", 0.5, 0.6667, 0.0698], ["C", 0.5, 0.1667, 0.0698], ["C", 0.6667, 0.5, 0.0698], ["C", 0.8333, 0.8333, 0.0698], ["C", 0.6667, 1.0, 0.0698], ["C", 0.8333, 0.3333, 0.0698], ["C", 0.0, 0.6667, 0.0698], ["C", 0.0, 0.1667, 0.0698], ["Si", 0.1667, 0.5, 0.1118], ["Si", 0.3333, 0.8333, 0.1118], ["Si", 0.1667, 1.0, 0.1118], ["Si", 0.3333, 0.3333, 0.1118], ["Si", 0.5, 0.6667, 0.1118], ["Si", 0.5, 0.1667, 0.1118], ["Si", 0.6667, 0.5, 0.1118], ["Si", 0.8333, 0.8333, 0.1118], ["Si", 0.6667, 1.0, 0.1118], ["Si", 0.8333, 0.3333, 0.1118], ["Si", 0.0, 0.6667, 0.1118], ["Si", 0.0, 0.1667, 0.1118], ["C", 0.1667, 0.6667, 0.1258], ["C", 0.3333, 0.0, 0.1258], ["C", 0.1667, 0.1667, 0.1258], ["C", 0.3333, 0.5, 0.1258], ["C", 0.5, 0.8333, 0.1258], ["C", 0.5, 0.3333, 0.1258], ["C", 0.6667, 0.6667, 0.1258], ["C", 0.8333, 0.0, 0.1258], ["C", 0.6667, 0.1667, 0.1258], ["C", 0.8333, 0.5, 0.1258], ["C", 0.0, 0.8333, 0.1258], ["C", 0.0, 0.3333, 0.1258], ["Si", 0.1667, 0.6667, 0.1677], ["Si", 0.3333, 0.0, 0.1677], ["Si", 0.1667, 0.1667, 0.1677], ["Si", 0.3333, 0.5, 0.1677], ["Si", 0.5, 0.8333, 0.1677], ["Si", 0.5, 0.3333, 0.1677], ["Si", 0.6667, 0.6667, 0.1677], ["Si", 0.8333, 0.0, 0.1677], ["Si", 0.6667, 0.1667, 0.1677], ["Si", 0.8333, 0.5, 0.1677], ["Si", 0.0, 0.8333, 0.1677], ["Si", 0.0, 0.3333, 0.1677], ["C", 1.0, 0.5, 0.1816], ["C", 0.1667, 0.8333, 0.1816], ["C", 0.0, 0.0, 0.1816], ["C", 0.1667, 0.3333, 0.1816], ["C", 0.3333, 0.6667, 0.1816], ["C", 0.3333, 0.1667, 0.1816], ["C", 0.5, 0.5, 0.1816], ["C", 0.6667, 0.8333, 0.1816], ["C", 0.5, 1.0, 0.1816], ["C", 0.6667, 0.3333, 0.1816], ["C", 0.8333, 0.6667, 0.1816], ["C", 0.8333, 0.1667, 0.1816], ["Si", 1.0, 0.5, 0.2236], ["Si", 0.1667, 0.8333, 0.2236], ["Si", 0.0, 0.0, 0.2236], ["Si", 0.1667, 0.3333, 0.2236], ["Si", 0.3333, 0.6667, 0.2236], ["Si", 0.3333, 0.1667, 0.2236], ["Si", 0.5, 0.5, 0.2236], ["Si", 0.6667, 0.8333, 0.2236], ["Si", 0.5, 1.0, 0.2236], ["Si", 0.6667, 0.3333, 0.2236], ["Si", 0.8333, 0.6667, 0.2236], ["Si", 0.8333, 0.1667, 0.2236], ["C", 0.1667, 0.6667, 0.2376], ["C", 0.3333, 0.0, 0.2376], ["C", 0.1667, 0.1667, 0.2376], ["C", 0.3333, 0.5, 0.2376], ["C", 0.5, 0.8333, 0.2376], ["C", 0.5, 0.3333, 0.2376], ["C", 0.6667, 0.6667, 0.2376], ["C", 0.8333, 0.0, 0.2376], ["C", 0.6667, 0.1667, 0.2376], ["C", 0.8333, 0.5, 0.2376], ["C", 0.0, 0.8333, 0.2376], ["C", 0.0, 0.3333, 0.2376], ["H", 0.1667, 0.6667, 0.2614], ["H", 0.3333, 0.0, 0.2614], ["H", 0.1667, 0.1667, 0.2614], ["H", 0.3333, 0.5, 0.2614], ["H", 0.5, 0.8333, 0.2614], ["H", 0.5, 0.3333, 0.2614], ["H", 0.6667, 0.6667, 0.2614], ["H", 0.8333, 0.0, 0.2614], ["H", 0.6667, 0.1667, 0.2614], ["H", 0.8333, 0.5, 0.2614], ["H", 0.0, 0.8333, 0.2614], ["H", 0.0, 0.3333, 0.2614], ["N", 0.8378, 0.3806, 0.7672], ["Zr", 0.2136, 0.6602, 0.6765], ["La", 0.0075, 0.3056, 0.7965], ["Zr", 0.3241, 0.4051, 0.6745], ["O", 0.0308, 0.2903, 0.849], ["La", 0.5396, 0.7371, 0.8027], ["N", 0.4746, 0.4739, 0.9663], ["O", 0.2653, 0.1686, 0.9036], ["O", 0.1014, 0.5763, 0.8151], ["N", 0.0181, 0.744, 0.7842], ["O", 0.4634, 0.521, 0.7127], ["O", 0.6999, 0.5662, 0.7917], ["N", 0.3828, 0.7887, 0.7047], ["O", 0.8444, 0.1641, 0.6461], ["Zr", 0.8083, 0.2584, 0.8733], ["O", 0.6326, 0.2432, 0.896], ["O", 0.4312, 0.8831, 0.8227], ["N", 0.7874, 0.621, 0.7186], ["Zr", 0.9917, 0.1294, 0.6725], ["Zr", 0.7884, 0.9445, 0.8681], ["O", 0.5193, 0.3303, 0.7527], ["N", 0.8067, 0.6719, 0.9592], ["N", 0.532, 0.5036, 0.9089], ["O", 0.1931, 0.1956, 0.7903], ["La", 0.8185, 0.5159, 0.9247], ["O", 0.4179, 0.5086, 0.7741], ["Zr", 0.86, 0.5313, 0.6811], ["Zr", 0.6178, 0.5536, 0.7505], ["O", 0.3535, 0.9944, 0.9105], ["O", 0.179, 0.9052, 0.8363], ["O", 0.0088, 0.0002, 0.9616], ["N", 0.1881, 0.3764, 0.9052], ["La", 0.2687, 0.1686, 0.742], ["O", 0.8567, 0.1624, 0.9622], ["O", 0.997, 0.4899, 0.9612], ["O", 0.0399, 0.6254, 0.7077], ["Zr", 0.9991, 0.3978, 0.7264], ["Zr", 0.0087, 0.8158, 0.8653], ["O", 0.2899, 0.9888, 0.7772], ["N", 0.984, 0.963, 0.8973], ["O", 0.3456, 0.2124, 0.6432], ["Zr", 0.7911, 0.9974, 0.748], ["O", 0.6955, 0.0564, 0.8524], ["La", 0.1472, 0.5381, 0.8648], ["La", 0.2644, 0.0188, 0.6722], ["O", 0.1677, 0.3346, 0.9638], ["N", 0.6224, 0.0541, 0.7454], ["Zr", 0.8653, 0.5343, 0.8052], ["Zr", 0.0751, 0.9655, 0.7998], ["Zr", 0.0119, 0.3359, 0.9324], ["Zr", 0.339, 0.5981, 0.7374], ["Zr", 0.2394, 0.7879, 0.8003], ["O", 0.171, 0.8061, 0.6456], ["Zr", 0.9891, 0.7657, 0.74], ["Zr", 0.6636, 0.2679, 0.737], ["La", 0.397, 0.1163, 0.8647], ["O", 0.6811, 0.8564, 0.9661], ["Zr", 0.5167, 0.6345, 0.8783], ["N", 0.793, 0.3245, 0.7], ["La", 0.6362, 0.0453, 0.6807], ["N", 0.3341, 0.1613, 0.9588], ["O", 0.6673, 0.7589, 0.8465], ["O", 0.4557, 0.1195, 0.711], ["O", 0.9822, 0.9485, 0.7573], ["N", 0.3562, 0.7596, 0.7674], ["O", 0.8123, 0.9846, 0.6997], ["N", 0.0134, 0.9976, 0.6477], ["N", 0.4933, 0.5121, 0.6483], ["O", 0.1805, 0.9158, 0.7216], ["O", 0.648, 0.7697, 0.7528], ["La", 0.6213, 0.1173, 0.805], ["O", 0.5048, 0.2587, 0.8213], ["O", 0.1486, 0.4781, 0.7588], ["O", 0.3666, 0.6883, 0.8863], ["N", 0.9537, 0.4337, 0.8992], ["O", 0.0887, 0.776, 0.9023], ["O", 0.4085, 0.5228, 0.837], ["O", 0.956, 0.9521, 0.836], ["O", 0.8872, 0.6233, 0.8489], ["O", 0.1637, 0.8381, 0.9622], ["O", 0.2652, 0.2239, 0.8471], ["Zr", 0.6137, 0.6553, 0.9458], ["O", 0.367, 0.661, 0.9652], ["Zr", 0.3868, 0.3504, 0.8129], ["Zr", 0.3892, 0.924, 0.738], ["N", 0.6763, 0.8218, 0.9057], ["O", 0.9989, 0.5096, 0.6473], ["O", 0.8138, 0.336, 0.8294], ["N", 0.1905, 0.479, 0.6994], ["Zr", 0.3382, 0.3498, 0.9341], ["La", 0.3164, 0.776, 0.9308], ["La", 0.6732, 0.7121, 0.6788], ["O", 0.3271, 0.6489, 0.6434], ["O", 0.1506, 0.3198, 0.6447], ["O", 0.6701, 0.3292, 0.9623], ["N", 0.8864, 0.1462, 0.9019], ["Zr", 0.5113, 0.1503, 0.9385], ["O", 0.4801, 0.0163, 0.6445], ["O", 0.1936, 0.1956, 0.6947], ["O", 0.8016, 0.0531, 0.7912], ["Zr", 0.8381, 0.984, 0.934], ["Zr", 0.1096, 0.1965, 0.8792], ["Zr", 0.1501, 0.9736, 0.9298], ["N", 0.5008, 0.9913, 0.961], ["N", 0.8119, 0.636, 0.6493], ["O", 0.6561, 0.862, 0.6446], ["O", 0.9658, 0.2044, 0.739]]}, "definitions": "The barrier for holes is the channel's valence edge less the insulator's, and that for electrons is the insulator's conduction edge less the channel's. By our own rule, the glass's valence edge passes over one filled level for every 20 anions, which in oxides usually puts it 0.2 to 0.7 eV under the highest, and with nitrogen can put it further. Its conduction edge passes over up to as many empty levels that are spread over fewer than ten atoms.", "run_times": ["r²SCAN and HSE06 on the channel's crystal (8 atoms): 8 s on 16 vCPUs (Intel Xeon).", "melt, quench and vibrations of the glass with PET-MAD, 6 runs (97 atoms): 1,765 to 2,330 s each on 4 vCPUs (AMD EPYC).", "r²SCAN relaxation of the glass in the DFT code, 6 runs (97 atoms): 179 to 598 s each on 16 vCPUs (AMD EPYC).", "levels of the glass in the DFT code, once with HSE06 and twice with dielectric-dependent PBE0, 6 runs (97 atoms): 242 to 508 s each on 16 vCPUs (AMD EPYC, Intel Xeon).", "melt and quench of the insulator on the channel with PET-MAD, 10 runs (275 atoms): 954 to 1,276 s each on 16 vCPUs (AMD EPYC).", "r²SCAN relaxation of the stack in the DFT code, 10 runs (371 atoms): 289 to 751 s each on 16 vCPUs (Intel Xeon)."]}